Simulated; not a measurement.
{"formula": "Ag5AuF4", "space_group": "Cm", "property": "orbital make-up of the electronic states", "method": {"name": "r²SCAN, with Löwdin's projections of the states", "program": "our DFT code", "known_error": "In our tests on 61 crystals, our DFT code and VASP agreed within 0.05 eV on a centre and 1 point on a share nine times in ten, but another choice of orbitals often changes a share by 10 to 60% of itself, and typically moves a centre by 0.1 eV, or by 0.3 for an early metal's d and 0.7 for a metal's p."}, "notes": ["Our DFT code projects the states on free atoms' orbitals, made orthogonal by Löwdin's method, and our own script averages over energy, so counts and shares are approximate.", "A shell's centre is the mean energy of the middle 80% of its filled states, over all its element's atoms, and its marks are the means around their 10% and 90% points. Its count includes its share of the bonds, so a formally empty shell has one too.", "What a shell has below the lowest energy that is counted, as in the 2s bands of N, O and F, is left out, so its count can be short.", "Energies are from the valence-band top, and states are counted down to −12 eV. A shell may have gaps between its marks, so its centre is a mean and needn't be a level. Weight in a distant band can pull a mark far out, and the centre too.", "The shares of the highest filled and the lowest empty state are means over any states that are degenerate with them. Those within 0.3 eV can differ, since a flatter band nearby can outweigh that state.", "These states are calculated without spin–orbit coupling, which would split Au 5d.", "The remaining notes are on the crystal's structure and ground state.", "r²SCAN puts Cu's and Ag's filled d levels too high, so such a compound's gap is typically 1 to 2 eV too narrow, and can close."], "caution": "Some of these results are doubtful; see the notes after them.", "structure": {"cell": {"a": 6.188, "b": 10.458, "c": 5.45, "beta": 113.61}, "sites": [["Ag", "2a", 0, 0, 0], ["Ag", "4b", 0.0274, 0.1349, 0.4536], ["Ag", "4b", 0.1131, 0.3658, 0.9967], ["Au", "2a", 0.6495, 0, 0.4417], ["F", "4b", 0.2151, 0.1606, 0.9241], ["F", "4b", 0.4183, 0.1554, 0.5295]], "relaxed_in": "r²SCAN", "starting_structure": "a calculated one from the Alexandria database"}, "values": {"filled_shells": {"Ag 4d": {"electrons_per_atom": 9.8, "centre_eV": -2.32, "lower_mark_eV": -4.3, "upper_mark_eV": -0.9}, "Au 5d": {"electrons_per_atom": 9.8, "centre_eV": -2.23, "lower_mark_eV": -4.3, "upper_mark_eV": -0.6}, "F 2p": {"electrons_per_atom": 5.7, "centre_eV": -3.84, "lower_mark_eV": -5.1, "upper_mark_eV": -1.1}}, "shares_within_0.3_eV_of_the_valence_band_top_percent": {"Ag 4d": 44, "Au 5d": 32, "F 2p": 22, "the rest": 2}, "shares_within_0.3_eV_of_the_conduction_band_bottom_percent": {"Ag 4d": 17, "F 2p": 13, "Au 5d": 4, "the rest": 65}, "shares_of_the_highest_filled_state_percent": {"Ag 4d": 43, "Au 5d": 33, "F 2p": 23, "the rest": 2}, "shares_of_the_lowest_empty_state_percent": {"Ag 4d": 15, "F 2p": 13, "Au 5d": 7, "the rest": 65}}, "ground_state": {"method": "r²SCAN", "program": "our DFT code", "energy_above_hull_meV_per_atom": 36, "magnetic_order": "none"}, "notes_on_the_results": {"notes": ["The rest of the states lies in shells that aren't named, such as most elements' outer s, or in no orbital, as between the atoms. At the conduction-band bottom it is so large that the named shells are a poor description. Most metals' empty p shells aren't projected on, so their neighbours' counts and shares take in part of that weight."]}, "run_times": {"this_property": ["Our DFT code, r²SCAN single point with density of states (10 atoms, 5×5×5 k-mesh, 11×11×11 k-mesh for the density of states): 36 s on 16 vCPUs (AMD EPYC)."]}}